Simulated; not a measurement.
{"formula": "Zr6PtZn5", "space_group": "Immm", "property": "plasma frequency and Fermi velocity", "method": {"name": "r²SCAN", "program": "The DFT code and BoltzTraP2 26.3.1", "known_error": "In our tests on 28 metals, its plasma frequencies missed the measured ones by 13% in the median and were mostly too high, most of all in the magnets Fe and FeSn, at 1.7 and 2.6 times the measured."}, "notes": ["BoltzTraP2 interpolated the bands from 2800 irreducible k-points. The sums over the Fermi surface are at 300 K, without spin–orbit coupling. The plasma frequency is Drude's, unscreened. All electrons are taken to have one mean free path λ, which isn't calculated. Correlations that make electrons heavier are left out.", "These are the figures of the magnetic order that is given, and can change much with that order."], "caution": "The crystal's structure or ground state is in some doubt; see the notes after the results.", "structure": {"cell": {"a": 4.73, "b": 6.564, "c": 14.248}, "sites": [["Zr", "4g", 0, 0.2509, 0], ["Zr", "8l", 0, 0.2497, 0.3334], ["Pt", "2b", 0, 0.5, 0.5], ["Zn", "2c", 0.5, 0.5, 0], ["Zn", "4i", 0, 0, 0.1695], ["Zn", "4j", 0.5, 0, 0.3325]], "relaxed_in": "r²SCAN", "starting_structure": "a calculated one from the Alexandria database"}, "values": {"plasma_frequency_eV": 2.38, "rms_fermi_velocity_1e5_m_per_s": 2.46, "resistivity_times_mean_free_path_1e-16_ohm_m2": 23.1, "lowest_plasma_frequency_eV": 1.94, "highest_plasma_frequency_eV": 2.73, "resistivity_times_mean_free_path_along_best_axis_1e-16_ohm_m2": 18.3, "resistivity_times_mean_free_path_along_worst_axis_1e-16_ohm_m2": 33.0, "spin_polarisation_of_current_percent": 8}, "ground_state": {"method": "r²SCAN", "program": "dft", "energy_above_hull_meV_per_atom": 65, "magnetic_order": "ferromagnetic", "kind_of_order_is_decided_in_this_method": false}, "notes_on_the_results": {"notes": ["The plasma frequency is 2.73 eV along b, 2.39 along a and 1.94 along c, with a root mean square of 2.38.", "The resistivity times λ is 18.3 × 10⁻¹⁶ Ω m² along b, 22.3 along a and 33.0 along c, with a harmonic mean of 23.1.", "The mean plasma frequency is 1.75 eV for the majority spin and 1.61 eV for the minority spin, which add in squares. In these sums the two spins have 0.32 and 0.33 states per eV and atom, with root-mean-square velocities of 2.58 and 2.35 × 10⁵ m/s. With one relaxation time, the current's spin polarisation is 8%, in favour of the majority spin.", "The remaining notes are on the crystal's structure and ground state.", "The magnetic order is undecided, since the lowest states are too close to rank with confidence. DFT often gives a metal weak moments that the real one lacks, so this one's may not be real."]}, "run_times": {"this_property": ["r²SCAN single point with band energies, 13 runs (12 atoms, 432 k-points, spin-polarised): from 24 s (bands at 65 k-points) to 82 s (bands at 700 k-points) on 16 vCPUs (AMD EPYC), summing to 12 min.", "BoltzTraP2, band interpolation and Boltzmann transport, 5 runs (12 atoms): from 5 s (15 bands, 65 irreducible k-points) to 58 s (16 bands, 2,800 irreducible k-points) on 4 vCPUs (AMD EPYC), summing to 84 s.", "Together these used 3.4 vCPU-hours."]}}